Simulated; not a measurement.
{"conductor": "Ir (fcc)", "boundary": "Σ11 (113)[1-10] symmetric tilt boundary", "disorientation_deg": 50.5, "guest": "Ag", "series": ["The resistance that guests add to the Σ11 (113)[1-10] symmetric tilt boundary of Ir (fcc)", "The resistance that Ag adds to conductors' grain boundaries"], "method": "Landauer transmission at zero bias between two semi-infinite perfect crystals, from plane-wave PAW DFT in our DFT code, in r²SCAN, PBEsol, LAK (the meta-GGA of Lebeda, Aschebrock and Kümmel) and PBEsol+SOC (with spin–orbit coupling), all on one structure. The junction's potential comes from a slab of 43 atoms, with about 15 Å or more of each crystal, k-points that span 38 Å or more, a Gaussian smearing of 0.1 eV and no search for lower electronic states. Each crystal's potential comes from a bulk run of its own. The plane waves fade out smoothly around 570 eV in r²SCAN, 330 eV in PBEsol, 570 eV in LAK and 330 eV in PBEsol+SOC. The conductance per area, G, is averaged over the electrons' energies at 300 K, with the atoms at rest, and is summed over 1,549 inequivalent k-points in r²SCAN, which the program refined. With G₁ and G₂ the perfect crystals' ballistic conductances, the specific resistance is 1/G − (1/G₁ + 1/G₂)/2, a formula that takes the arriving electrons' directions to be randomised. 1 fΩ m² is 10⁻¹⁵ Ω m². Those sizes and methods are of the cell with 8.16 guests per nm². The clean boundary has the same cutoffs, in its own repeat.", "structure_found_by": "The clean boundary is flat, ordered and at 0 K. 2,755 trials on interatomic potentials, ranked by the learned potential PET-MAD, proposed its forms. r²SCAN relaxed the best in a periodic bicrystal, whose boundaries are about 13 Å apart, and this is the lowest that ended soundly, or the simplest that ties with it. It was then set between two perfect crystals at r²SCAN's lattice, which were held at the offset of that bicrystal's grains, and r²SCAN relaxed the 20 Å between them again, in a slab with about 7 Å or more of each. At 1.17 guests per nm², a learned potential proposed the guest's sites, r²SCAN relaxed 4 of them, and the lowest sound one was taken. Each denser cell starts from that site in a smaller repeat, with no new search, so it needn't be the lowest form at its coverage, and whether it would form wasn't calculated. Every cell was relaxed as a bicrystal with guests at one of its two boundaries, whose grains could part and slide, and then between perfect crystals as the clean one was. The guests are an ordered array, and not a random one. The dilute guest had no moment over 0.1 μB, so no cell has spin.", "tests": "On 15 ordered grain boundaries in 11 conductors, 25 Å of each crystal in the slab changed the resistance by at most 0.5%. Relaxing a region about 10 Å thicker around each of those boundaries changed its resistance by at most 2%. As a second code, SIESTA with TBtrans repeated 200 of our smaller ordered boundaries in PBEsol, on the same structures and by the same formula. Of those, 95 had a guest, and 183 were drawn at random. It gave no result on 2 more. Our DFT code's whole resistance differed from SIESTA's by a median 1.3%, and by at most 20%. In seven null tests, in which the guest was the host's own atom in a shaken supercell, the resistance came within 1.5% of the clean boundary's, and our margin for a real change is twice that. Without the refined run, what the guests add in the main method moved by a median 0.2% of the clean boundary's resistance, and by at most 3%, in 51 cells of 19 cases. A null test at copper's coherent twin was then 3.6% off, so without that run the margin is 7% at a boundary that reflects under a tenth.", "lab_check": "We found no usable measurement of what a known amount of an impurity adds to a boundary's resistance. On elemental metals' clean boundaries this method missed its lab check, as in earlier studies, since real polycrystals resisted up to several times as much.", "the_dilute_site": {"about": "In r²SCAN, PBEsol and RPBE, on r²SCAN's structures, scaled to each method's lattice, at a fixed length and at 0 K. A negative energy favours the boundary over the guest's lowest site in the bulk. In 20 tests, twice the area moved such an energy by about 0.04 eV on average (3 to 6% of the mean size), and by 0.2 eV at most. The lab check above isn't of these energies.", "sort": "in place of Ir", "distance_from_the_boundary's_plane_A": 0.0, "segregation_energy_eV": {"r²SCAN": -0.44, "PBEsol": -0.43, "RPBE": -0.43}}, "by_coverage": [{"guests_per_nm2": 1.17, "guests'_spacing_along_their_rows_and_between_those_A": [9.0, 9.5], "doubts": ["Some of these results are doubtful; see the notes after them."], "results": {"r²SCAN": {"specific_resistance_fOhm_m2": 0.352, "conductance_per_fOhm_m2": 1.187, "perfect_crystal's_ballistic_conductance_per_fOhm_m2": 2.04, "percent_of_channels_reflected": 41.7, "program's_estimate_of_the_k_sum's_error_in_the_conductance_percent": 0.9}, "PBEsol": {"specific_resistance_fOhm_m2": 0.344, "conductance_per_fOhm_m2": 1.203, "perfect_crystal's_ballistic_conductance_per_fOhm_m2": 2.05, "percent_of_channels_reflected": 41.4, "program's_estimate_of_the_k_sum's_error_in_the_conductance_percent": 0.8}, "LAK": {"specific_resistance_fOhm_m2": 0.37, "conductance_per_fOhm_m2": 1.151, "perfect_crystal's_ballistic_conductance_per_fOhm_m2": 2.0, "percent_of_channels_reflected": 42.5, "program's_estimate_of_the_k_sum's_error_in_the_conductance_percent": 0.8}, "PBEsol+SOC": {"specific_resistance_fOhm_m2": 0.389, "conductance_per_fOhm_m2": 1.106, "perfect_crystal's_ballistic_conductance_per_fOhm_m2": 1.94, "percent_of_channels_reflected": 43.0, "program's_estimate_of_the_k_sum's_error_in_the_conductance_percent": 1.0}}, "clean_boundary's_specific_resistance_fOhm_m2": {"r²SCAN": 0.284, "PBEsol": 0.279, "LAK": 0.298, "PBEsol+SOC": 0.328}, "added_resistance_fOhm_m2": {"r²SCAN": 0.067, "PBEsol": 0.065, "LAK": 0.071, "PBEsol+SOC": 0.06}, "added_as_percent_of_the_clean": {"r²SCAN": 24, "PBEsol": 23, "LAK": 24, "PBEsol+SOC": 18}, "agreement": "All 4 methods with a value have it raise the resistance, by 18% to 24%.", "in_r²SCAN": {"guest's_neighbours_within_1.25_times_its_shortest_bonds_A": {"Ir": [2.77, 2.77, 2.78, 2.78, 2.78, 2.78, 2.78, 2.78, 2.84, 2.84, 2.84, 2.84]}, "widening_over_the_clean_boundary_A": 0.02, "grains'_slide_from_the_start_A": 0.0, "largest_change_in_a_distance_under_3.5_A_from_the_start_A": 0.01, "guest's_Bader_charge_e": 0.21}, "notes_on_the_results": {"doubts": ["In r²SCAN and PBEsol and LAK and PBEsol+SOC this cell or the clean one lacks the second, refined self-consistent run, so their difference is less sure."]}}, {"guests_per_nm2": 2.72, "guests'_spacing_along_their_rows_and_between_those_A": [6.1, 6.0], "doubts": ["Some of these results are doubtful; see the notes after them."], "results": {"r²SCAN": {"specific_resistance_fOhm_m2": 0.487, "conductance_per_fOhm_m2": 1.022, "perfect_crystal's_ballistic_conductance_per_fOhm_m2": 2.04, "percent_of_channels_reflected": 49.8, "program's_estimate_of_the_k_sum's_error_in_the_conductance_percent": 0.9}, "PBEsol": {"specific_resistance_fOhm_m2": 0.468, "conductance_per_fOhm_m2": 1.046, "perfect_crystal's_ballistic_conductance_per_fOhm_m2": 2.05, "percent_of_channels_reflected": 49.0, "program's_estimate_of_the_k_sum's_error_in_the_conductance_percent": 0.9}, "LAK": {"specific_resistance_fOhm_m2": 0.52, "conductance_per_fOhm_m2": 0.9821, "perfect_crystal's_ballistic_conductance_per_fOhm_m2": 2.01, "percent_of_channels_reflected": 51.1, "program's_estimate_of_the_k_sum's_error_in_the_conductance_percent": 0.9}, "PBEsol+SOC": {"specific_resistance_fOhm_m2": 0.5, "conductance_per_fOhm_m2": 0.9841, "perfect_crystal's_ballistic_conductance_per_fOhm_m2": 1.94, "percent_of_channels_reflected": 49.2, "program's_estimate_of_the_k_sum's_error_in_the_conductance_percent": 0.9}}, "clean_boundary's_specific_resistance_fOhm_m2": {"r²SCAN": 0.284, "PBEsol": 0.279, "LAK": 0.298, "PBEsol+SOC": 0.328}, "added_resistance_fOhm_m2": {"r²SCAN": 0.203, "PBEsol": 0.19, "LAK": 0.221, "PBEsol+SOC": 0.171}, "added_as_percent_of_the_clean": {"r²SCAN": 71, "PBEsol": 68, "LAK": 74, "PBEsol+SOC": 52}, "agreement": "All 4 methods with a value have it raise the resistance, by 52% to 74%.", "in_r²SCAN": {"guest's_neighbours_within_1.25_times_its_shortest_bonds_A": {"Ir": [2.76, 2.76, 2.79, 2.79, 2.79, 2.79, 2.79, 2.79, 2.85, 2.85, 2.85, 2.85]}, "widening_over_the_clean_boundary_A": 0.04, "grains'_slide_from_the_start_A": 0.0, "largest_change_in_a_distance_under_3.5_A_from_the_start_A": 0.08, "guest's_Bader_charge_e": 0.2}, "notes_on_the_results": {"doubts": ["In r²SCAN and PBEsol and LAK and PBEsol+SOC this cell or the clean one lacks the second, refined self-consistent run, so their difference is less sure."]}}, {"guests_per_nm2": 8.16, "guests'_spacing_along_their_rows_and_between_those_A": [2.7, 4.5], "doubts": ["Some of these results are doubtful; see the notes after them."], "results": {"r²SCAN": {"specific_resistance_fOhm_m2": 0.812, "conductance_per_fOhm_m2": 0.7667, "perfect_crystal's_ballistic_conductance_per_fOhm_m2": 2.03, "percent_of_channels_reflected": 62.3, "program's_estimate_of_the_k_sum's_error_in_the_conductance_percent": 0.8}, "PBEsol": {"specific_resistance_fOhm_m2": 0.781, "conductance_per_fOhm_m2": 0.7871, "perfect_crystal's_ballistic_conductance_per_fOhm_m2": 2.04, "percent_of_channels_reflected": 61.5, "program's_estimate_of_the_k_sum's_error_in_the_conductance_percent": 0.8}, "LAK": {"specific_resistance_fOhm_m2": 0.876, "conductance_per_fOhm_m2": 0.7277, "perfect_crystal's_ballistic_conductance_per_fOhm_m2": 2.01, "percent_of_channels_reflected": 63.7, "program's_estimate_of_the_k_sum's_error_in_the_conductance_percent": 0.7}, "PBEsol+SOC": {"specific_resistance_fOhm_m2": 0.808, "conductance_per_fOhm_m2": 0.7548, "perfect_crystal's_ballistic_conductance_per_fOhm_m2": 1.94, "percent_of_channels_reflected": 61.0, "program's_estimate_of_the_k_sum's_error_in_the_conductance_percent": 0.8}}, "clean_boundary's_specific_resistance_fOhm_m2": {"r²SCAN": 0.284, "PBEsol": 0.279, "LAK": 0.298, "PBEsol+SOC": 0.328}, "added_resistance_fOhm_m2": {"r²SCAN": 0.528, "PBEsol": 0.503, "LAK": 0.577, "PBEsol+SOC": 0.48}, "added_as_percent_of_the_clean": {"r²SCAN": 186, "PBEsol": 180, "LAK": 193, "PBEsol+SOC": 146}, "agreement": "All 4 methods with a value have it raise the resistance, by 146% to 193%.", "in_r²SCAN": {"guest's_neighbours_within_1.25_times_its_shortest_bonds_A": {"Ag": [2.72, 2.72], "Ir": [2.75, 2.75, 2.82, 2.82, 2.82, 2.82, 2.86, 2.86, 2.86, 2.86]}, "widening_over_the_clean_boundary_A": 0.12, "grains'_slide_from_the_start_A": 0.0, "largest_change_in_a_distance_under_3.5_A_from_the_start_A": 0.06, "guest's_Bader_charge_e": 0.19}, "notes_on_the_results": {"doubts": ["In r²SCAN and PBEsol and LAK and PBEsol+SOC this cell or the clean one lacks the second, refined self-consistent run, so their difference is less sure."]}}], "the_boundary": {"about": "In r²SCAN, for the clean boundary in the periodic bicrystal. A bond joins atoms within 3.28 Å. An atom is disturbed if its neighbours lie, as a root mean square, over a tenth of the shortest bond from their places in either grain.", "lattice_constants_A": [3.845, 3.845, 3.845], "energy_J_m2": 0.605, "excess_volume_A3_per_A2": 0.13, "repeat's_area_A2": 12.3, "the_boundary's_plane_is": "a mirror", "disturbed_atoms_per_nm2": 24.5, "net_bonds_missing_per_nm2": 8.2, "shortest_distances_A": {"bicrystal": {"Ir–Ir": 2.58}, "bulk": {"Ir–Ir": 2.72}}}, "structure_at_8.16_guests_per_nm2": {"guest's_place_among_the_atoms_between_counted_from_0": 8, "repeat_in_the_plane_A": [[2.7188, 0.0, 0.0], [1.3594, 4.5086, 0.0]], "lower_crystal": {"fills_the_heights_below_A": 2.962, "vectors_A": [[-2.7188, 0.0, 0.0], [1.3594, -4.5086, 0.0], [1.3594, -2.0494, 1.1593]], "atoms_A": [["Ir", 2.039, 1.022, 5.861]]}, "atoms_between_A": [["Ir", 0.679, 0.61, 3.545], ["Ir", 3.398, 3.073, 4.702], ["Ir", 2.039, 1.021, 5.872], ["Ir", 2.039, 3.482, 7.021], ["Ir", 0.679, 1.432, 8.163], ["Ir", 3.398, 3.881, 9.374], ["Ir", 2.039, 1.836, 10.459], ["Ir", 2.039, 4.347, 11.63], ["Ag", 0.679, 2.255, 12.94], ["Ir", 2.038, 4.347, 14.25], ["Ir", 2.038, 1.836, 15.421], ["Ir", 3.397, 3.881, 16.506], ["Ir", 0.679, 1.432, 17.717], ["Ir", 2.038, 3.483, 18.859], ["Ir", 2.038, 1.022, 20.008], ["Ir", 3.397, 3.073, 21.178], ["Ir", 0.678, 0.61, 22.334]], "upper_crystal": {"fills_the_heights_above_A": 22.918, "vectors_A": [[2.7188, 0.0, 0.0], [-1.3594, 4.5086, 0.0], [-1.3594, 2.0494, 1.1593]], "atoms_A": [["Ir", 2.038, 1.022, 20.019]]}}, "run_times": ["r²SCAN relaxation between two leads, in our DFT code, 2 runs (29 atoms): 38 to 138 s each on 16 vCPUs (AMD EPYC, Intel Xeon 6975P-C).", "r²SCAN relaxation of a bicrystal and its third vector, in our DFT code (154 atoms): 508 s on 32 vCPUs (AMD EPYC 9755).", "r²SCAN relaxation of a bicrystal and its third vector, in our DFT code (154 atoms): 13 s on one H200.", "r²SCAN relaxation between two leads, in our DFT code, 2 runs (87 to 203 atoms): 473 to 1,242 s each on 32 vCPUs (AMD EPYC 9755, Intel Xeon).", "r²SCAN transmission in our DFT code (301 atoms): 659 s on one H100.", "PBEsol transmission in our DFT code (301 atoms): 473 s on one H100.", "LAK transmission in our DFT code (301 atoms): 623 s on one H100.", "PBEsol+SOC transmission in our DFT code, 2 runs (129 to 301 atoms): 529 to 4,171 s each on one H100.", "r²SCAN transmission in our DFT code, 2 runs (43 atoms): 221 to 553 s each on 16 vCPUs (AMD EPYC, AMD EPYC 9R45).", "PBEsol transmission in our DFT code, 2 runs (43 atoms): 133 to 862 s each on 16 vCPUs (AMD EPYC, AMD EPYC 9755).", "LAK transmission in our DFT code, 2 runs (43 atoms): 226 to 1,238 s each on 16 vCPUs (AMD EPYC, Intel Xeon 6975P-C).", "PBEsol+SOC transmission in our DFT code, 2 runs (43 atoms): 1,206 to 1,476 s each on 32 vCPUs (AMD EPYC, Intel Xeon).", "r²SCAN relaxation of a bicrystal and its third vector, in our DFT code, 4 runs (22 to 66 atoms): 23 to 118 s each on 16 vCPUs (AMD EPYC, AMD EPYC 9755).", "r²SCAN transmission in our DFT code (129 atoms): 2,685 s on 32 vCPUs (AMD EPYC 9755).", "PBEsol transmission in our DFT code (129 atoms): 1,769 s on 32 vCPUs (AMD EPYC 9755).", "LAK transmission in our DFT code (129 atoms): 1,912 s on 32 vCPUs (Intel Xeon)."]}